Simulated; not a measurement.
{"material": "amorphous Lu₀.₈Al₀.₂O₁.₅ on GaN", "family": "amorphous insulators on GaN and silicon carbide", "design": {"channel": "GaN", "host": "Lu", "guest": "Al", "share": 0.2, "nitrogen": 0}, "what": "one periodic stack of amorphous Lu₀.₈Al₀.₂O₁.₅ and GaN(0001), with two interfaces", "formula": "Al9Ga120Lu35H18N120O75", "method": "Quenched from the melt with the learned potential PET-MAD, and partly relaxed in r²SCAN with the channel's inner planes held. The barriers use this stack's line-up, HSE06 edges for the channel, and dielectric-dependent PBE0 edges for the vibrating glass. The channel is two mirrored halves, whose backs are capped with hydrogen and face each other across a gap.", "check_against_measurements": {"summary": "Barriers for holes were compared with 18 photoemission values from three groups, mostly of simple oxides on GaN. A change of insulator within one group's values was 0.63 eV off, against 1.03 eV for predicting no change, but among the metal oxides alone it was hardly better than predicting no change. Barriers for electrons failed the same check (1.6 eV off, no better than no change), and oxynitrides, the interface's own dipole and the other properties are unchecked.", "properties": {"barrier for holes": {"bar": "missed, with an error in a change of 0.63 eV, where 0.5 was allowed and predicting no change gives 1.03", "least_change_taken_as_resolved": "0.65 eV"}}, "failed": {"barrier for electrons": "an error in a change of 1.63 eV, against a bar of 0.50 and 1.60 for predicting no change"}}, "known_limit": "Against 12 measured cases on GaN and SiC, ten of this method's conduction edges were within about 0.8 eV, as often high as low. MgO's was about 3 eV too low, and that of an oxide of Al and Ti 1.5 eV too high. So a change in the barrier for electrons between insulators was no better than predicting none.", "caveats": ["By our own rule, a cell is partly crystallised if its cations' strongest Bragg peak is over half a perfect crystal's. Glassy ones have 0.15 to 0.4 of it, and some lie between.", "The hybrid's gaps of these glasses can miss those of real films by about 2 eV either way. Silica's is 9.9 eV against a measured 8.9 (Afanas'ev and Stesmans, 2000), and MgO's barriers on GaN are 2.3 eV for holes and 0.1 for electrons, against a measured 1.2 and 2.8 (Supardan and colleagues, 2019)."], "quench_ps": 13.8, "partly_crystallised": false, "strongest_bragg_peak_of_the_cations": 0.372, "barriers_ev": {"electrons": 1.526, "holes": 1.049}, "r2scan_gap_at_one_k_point_ev": 1.836, "largest_force_left_ev_angstrom": 0.065, "structure_from_learned_potential": {"lattice_angstrom": [[9.567, 5.524, 0.0], [-9.567, 5.524, 0.0], [0.0, 0.0, 45.348]], "sites_fractional": [["Ga", 0.9936, 0.5007, 0.619], ["Ga", 0.1594, 0.8314, 0.6199], ["Ga", 0.9974, 0.0005, 0.6172], ["Ga", 0.1632, 0.3378, 0.6191], ["Ga", 0.3323, 0.6688, 0.6188], ["Ga", 0.3327, 0.1749, 0.6186], ["Ga", 0.5, 0.509, 0.6213], ["Ga", 0.667, 0.8349, 0.6175], ["Ga", 0.4986, 0.0025, 0.6099], ["Ga", 0.6676, 0.3378, 0.6182], ["Ga", 0.8286, 0.6669, 0.6194], ["Ga", 0.8309, 0.1648, 0.6143], ["N", 0.1649, 0.6676, 0.6056], ["N", 0.3297, 0.0026, 0.6057], ["N", 0.1649, 0.1703, 0.6047], ["N", 0.3327, 0.5031, 0.6046], ["N", 0.4993, 0.8352, 0.6041], ["N", 0.5003, 0.3409, 0.6058], ["N", 0.6627, 0.6684, 0.6044], ["N", 0.8309, 0.9975, 0.6026], ["N", 0.6646, 0.1689, 0.6024], ["N", 0.8314, 0.5014, 0.6037], ["N", 0.9969, 0.8338, 0.6041], ["N", 0.9969, 0.336, 0.6041], ["Ga", 0.1662, 0.6665, 0.562], ["Ga", 0.3302, 0.0, 0.5609], ["Ga", 0.1661, 0.1675, 0.5615], ["Ga", 0.3339, 0.5001, 0.5618], ["Ga", 0.5, 0.8313, 0.5603], ["Ga", 0.5004, 0.3355, 0.5621], ["Ga", 0.6661, 0.6659, 0.5616], ["Ga", 0.8332, 0.9988, 0.5603], ["Ga", 0.6679, 0.1688, 0.5595], ["Ga", 0.8336, 0.5006, 0.5613], ["Ga", 0.9989, 0.8326, 0.5615], ["Ga", 0.001, 0.335, 0.5611], ["N", 0.0, 0.5, 0.5473], ["N", 0.1667, 0.8333, 0.5473], ["N", 0.0, 0.0, 0.5473], ["N", 0.1667, 0.3333, 0.5473], ["N", 0.3333, 0.6667, 0.5473], ["N", 0.3333, 0.1667, 0.5473], ["N", 0.5, 0.5, 0.5473], ["N", 0.6667, 0.8333, 0.5473], ["N", 0.5, 0.0, 0.5473], ["N", 0.6667, 0.3333, 0.5473], ["N", 0.8333, 0.6667, 0.5473], ["N", 0.8333, 0.1667, 0.5473], ["Ga", 0.0, 0.5, 0.5042], ["Ga", 0.1667, 0.8333, 0.5042], ["Ga", 0.0, 0.0, 0.5042], ["Ga", 0.1667, 0.3333, 0.5042], ["Ga", 0.3333, 0.6667, 0.5042], ["Ga", 0.3333, 0.1667, 0.5042], ["Ga", 0.5, 0.5, 0.5042], ["Ga", 0.6667, 0.8333, 0.5042], ["Ga", 0.5, 0.0, 0.5042], ["Ga", 0.6667, 0.3333, 0.5042], ["Ga", 0.8333, 0.6667, 0.5042], ["Ga", 0.8333, 0.1667, 0.5042], ["N", 0.1667, 0.6667, 0.4901], ["N", 0.3333, 1.0, 0.4901], ["N", 0.1667, 0.1667, 0.4901], ["N", 0.3333, 0.5, 0.4901], ["N", 0.5, 0.8333, 0.4901], ["N", 0.5, 0.3333, 0.4901], ["N", 0.6667, 0.6667, 0.4901], ["N", 0.8333, 1.0, 0.4901], ["N", 0.6667, 0.1667, 0.4901], ["N", 0.8333, 0.5, 0.4901], ["N", 0.0, 0.8333, 0.4901], ["N", 1.0, 0.3333, 0.4901], ["Ga", 0.1667, 0.6667, 0.4469], ["Ga", 0.3333, 1.0, 0.4469], ["Ga", 0.1667, 0.1667, 0.4469], ["Ga", 0.3333, 0.5, 0.4469], ["Ga", 0.5, 0.8333, 0.4469], ["Ga", 0.5, 0.3333, 0.4469], ["Ga", 0.6667, 0.6667, 0.4469], ["Ga", 0.8333, 1.0, 0.4469], ["Ga", 0.6667, 0.1667, 0.4469], ["Ga", 0.8333, 0.5, 0.4469], ["Ga", 0.0, 0.8333, 0.4469], ["Ga", 1.0, 0.3333, 0.4469], ["N", 0.0, 0.5, 0.4328], ["N", 0.1667, 0.8333, 0.4328], ["N", 0.0, 0.0, 0.4328], ["N", 0.1667, 0.3333, 0.4328], ["N", 0.3333, 0.6667, 0.4328], ["N", 0.3333, 0.1667, 0.4328], ["N", 0.5, 0.5, 0.4328], ["N", 0.6667, 0.8333, 0.4328], ["N", 0.5, 0.0, 0.4328], ["N", 0.6667, 0.3333, 0.4328], ["N", 0.8333, 0.6667, 0.4328], ["N", 0.8333, 0.1667, 0.4328], ["Ga", 0.0, 0.5, 0.3896], ["Ga", 0.1667, 0.8333, 0.3896], ["Ga", 0.0, 0.0, 0.3896], ["Ga", 0.1667, 0.3333, 0.3896], ["Ga", 0.3333, 0.6667, 0.3896], ["Ga", 0.3333, 0.1667, 0.3896], ["Ga", 0.5, 0.5, 0.3896], ["Ga", 0.6667, 0.8333, 0.3896], ["Ga", 0.5, 0.0, 0.3896], ["Ga", 0.6667, 0.3333, 0.3896], ["Ga", 0.8333, 0.6667, 0.3896], ["Ga", 0.8333, 0.1667, 0.3896], ["N", 0.1667, 0.6667, 0.3755], ["N", 0.3333, 1.0, 0.3755], ["N", 0.1667, 0.1667, 0.3755], ["N", 0.3333, 0.5, 0.3755], ["N", 0.5, 0.8333, 0.3755], ["N", 0.5, 0.3333, 0.3755], ["N", 0.6667, 0.6667, 0.3755], ["N", 0.8333, 1.0, 0.3755], ["N", 0.6667, 0.1667, 0.3755], ["N", 0.8333, 0.5, 0.3755], ["N", 0.0, 0.8333, 0.3755], ["N", 1.0, 0.3333, 0.3755], ["H", 0.3333, 1.0, 0.353], ["H", 0.1667, 0.1667, 0.353], ["H", 0.3333, 0.5, 0.353], ["H", 0.5, 0.8333, 0.353], ["H", 0.6667, 0.6667, 0.353], ["H", 0.6667, 0.1667, 0.353], ["H", 0.8333, 0.5, 0.353], ["H", 0.0, 0.8333, 0.353], ["H", 1.0, 0.3333, 0.353], ["Ga", 0.0036, 0.5041, 0.0007], ["Ga", 0.165, 0.837, 0.0001], ["Ga", 0.9999, 0.0066, 0.0013], ["Ga", 0.1702, 0.3408, 0.0025], ["Ga", 0.3369, 0.6753, 0.0023], ["Ga", 0.3313, 0.1706, 0.998], ["Ga", 0.502, 0.505, 0.9993], ["Ga", 0.6664, 0.8378, 0.9982], ["Ga", 0.5002, 0.0074, 0.9986], ["Ga", 0.666, 0.3378, 0.0003], ["Ga", 0.8327, 0.6634, 0.0029], ["Ga", 0.8345, 0.172, 0.9989], ["N", 0.1673, 0.6717, 0.0147], ["N", 0.3329, 0.0047, 0.0132], ["N", 0.1682, 0.1721, 0.0145], ["N", 0.3386, 0.508, 0.0148], ["N", 0.5025, 0.8424, 0.0139], ["N", 0.4984, 0.3366, 0.0136], ["N", 0.6679, 0.6722, 0.014], ["N", 0.8311, 0.0041, 0.0136], ["N", 0.6662, 0.1705, 0.0134], ["N", 0.8354, 0.4981, 0.0154], ["N", 0.9985, 0.8366, 0.0143], ["N", 0.0003, 0.3357, 0.0146], ["Ga", 0.1664, 0.6672, 0.0576], ["Ga", 0.3338, 0.001, 0.0566], ["Ga", 0.1675, 0.1672, 0.0574], ["Ga", 0.3348, 0.5011, 0.0577], ["Ga", 0.5012, 0.8354, 0.0571], ["Ga", 0.4994, 0.3335, 0.0568], ["Ga", 0.6663, 0.6677, 0.0571], ["Ga", 0.8325, 0.0003, 0.0568], ["Ga", 0.6666, 0.1669, 0.0568], ["Ga", 0.8336, 0.499, 0.058], ["Ga", 0.0003, 0.8339, 0.0575], ["Ga", 0.9994, 0.3331, 0.0575], ["N", 0.0, 0.5, 0.0714], ["N", 0.1667, 0.8333, 0.0714], ["N", 0.0, 0.0, 0.0714], ["N", 0.1667, 0.3333, 0.0714], ["N", 0.3333, 0.6667, 0.0714], ["N", 0.3333, 0.1667, 0.0714], ["N", 0.5, 0.5, 0.0714], ["N", 0.6667, 0.8333, 0.0714], ["N", 0.5, 0.0, 0.0714], ["N", 0.6667, 0.3333, 0.0714], ["N", 0.8333, 0.6667, 0.0714], ["N", 0.8333, 0.1667, 0.0714], ["Ga", 0.0, 0.5, 0.1145], ["Ga", 0.1667, 0.8333, 0.1145], ["Ga", 0.0, 0.0, 0.1145], ["Ga", 0.1667, 0.3333, 0.1145], ["Ga", 0.3333, 0.6667, 0.1145], ["Ga", 0.3333, 0.1667, 0.1145], ["Ga", 0.5, 0.5, 0.1145], ["Ga", 0.6667, 0.8333, 0.1145], ["Ga", 0.5, 0.0, 0.1145], ["Ga", 0.6667, 0.3333, 0.1145], ["Ga", 0.8333, 0.6667, 0.1145], ["Ga", 0.8333, 0.1667, 0.1145], ["N", 0.1667, 0.6667, 0.1287], ["N", 0.3333, 1.0, 0.1287], ["N", 0.1667, 0.1667, 0.1287], ["N", 0.3333, 0.5, 0.1287], ["N", 0.5, 0.8333, 0.1287], ["N", 0.5, 0.3333, 0.1287], ["N", 0.6667, 0.6667, 0.1287], ["N", 0.8333, 1.0, 0.1287], ["N", 0.6667, 0.1667, 0.1287], ["N", 0.8333, 0.5, 0.1287], ["N", 0.0, 0.8333, 0.1287], ["N", 1.0, 0.3333, 0.1287], ["Ga", 0.1667, 0.6667, 0.1718], ["Ga", 0.3333, 1.0, 0.1718], ["Ga", 0.1667, 0.1667, 0.1718], ["Ga", 0.3333, 0.5, 0.1718], ["Ga", 0.5, 0.8333, 0.1718], ["Ga", 0.5, 0.3333, 0.1718], ["Ga", 0.6667, 0.6667, 0.1718], ["Ga", 0.8333, 1.0, 0.1718], ["Ga", 0.6667, 0.1667, 0.1718], ["Ga", 0.8333, 0.5, 0.1718], ["Ga", 0.0, 0.8333, 0.1718], ["Ga", 1.0, 0.3333, 0.1718], ["N", 0.0, 0.5, 0.1859], ["N", 0.1667, 0.8333, 0.1859], ["N", 0.0, 0.0, 0.1859], ["N", 0.1667, 0.3333, 0.1859], ["N", 0.3333, 0.6667, 0.1859], ["N", 0.3333, 0.1667, 0.1859], ["N", 0.5, 0.5, 0.1859], ["N", 0.6667, 0.8333, 0.1859], ["N", 0.5, 0.0, 0.1859], ["N", 0.6667, 0.3333, 0.1859], ["N", 0.8333, 0.6667, 0.1859], ["N", 0.8333, 0.1667, 0.1859], ["Ga", 0.0, 0.5, 0.2291], ["Ga", 0.1667, 0.8333, 0.2291], ["Ga", 0.0, 0.0, 0.2291], ["Ga", 0.1667, 0.3333, 0.2291], ["Ga", 0.3333, 0.6667, 0.2291], ["Ga", 0.3333, 0.1667, 0.2291], ["Ga", 0.5, 0.5, 0.2291], ["Ga", 0.6667, 0.8333, 0.2291], ["Ga", 0.5, 0.0, 0.2291], ["Ga", 0.6667, 0.3333, 0.2291], ["Ga", 0.8333, 0.6667, 0.2291], ["Ga", 0.8333, 0.1667, 0.2291], ["N", 0.1667, 0.6667, 0.2432], ["N", 0.3333, 1.0, 0.2432], ["N", 0.1667, 0.1667, 0.2432], ["N", 0.3333, 0.5, 0.2432], ["N", 0.5, 0.8333, 0.2432], ["N", 0.5, 0.3333, 0.2432], ["N", 0.6667, 0.6667, 0.2432], ["N", 0.8333, 1.0, 0.2432], ["N", 0.6667, 0.1667, 0.2432], ["N", 0.8333, 0.5, 0.2432], ["N", 0.0, 0.8333, 0.2432], ["N", 1.0, 0.3333, 0.2432], ["H", 0.3333, 1.0, 0.2657], ["H", 0.1667, 0.1667, 0.2657], ["H", 0.3333, 0.5, 0.2657], ["H", 0.5, 0.8333, 0.2657], ["H", 0.6667, 0.6667, 0.2657], ["H", 0.6667, 0.1667, 0.2657], ["H", 0.8333, 0.5, 0.2657], ["H", 0.0, 0.8333, 0.2657], ["H", 1.0, 0.3333, 0.2657], ["O", 0.4344, 0.7299, 0.8274], ["Al", 0.5085, 0.6998, 0.6763], ["O", 0.3433, 0.0319, 0.7111], ["Al", 0.9978, 0.6492, 0.8789], ["O", 0.7613, 0.0808, 0.8089], ["O", 0.9081, 0.9839, 0.7606], ["O", 0.3042, 0.6708, 0.764], ["O", 0.1526, 0.4348, 0.8315], ["O", 0.1908, 0.9318, 0.7601], ["O", 0.6081, 0.4194, 0.9108], ["O", 0.8275, 0.0478, 0.708], ["O", 0.7613, 0.9861, 0.886], ["O", 0.0728, 0.2701, 0.7819], ["O", 0.3341, 0.9925, 0.8991], ["Lu", 0.9679, 0.8262, 0.9409], ["O", 0.0051, 0.0146, 0.9607], ["O", 0.4936, 0.0188, 0.9563], ["Lu", 0.003, 0.1897, 0.7385], ["O", 0.8137, 0.1311, 0.6538], ["Al", 0.1885, 0.9476, 0.8012], ["O", 0.0276, 0.1062, 0.844], ["O", 0.6777, 0.5358, 0.7937], ["O", 0.9897, 0.8246, 0.8001], ["O", 0.6671, 0.3576, 0.9592], ["O", 0.5383, 0.9989, 0.8473], ["Lu", 0.3233, 0.8519, 0.9341], ["Lu", 0.5423, 0.9339, 0.8012], ["O", 0.2818, 0.1497, 0.7951], ["O", 0.042, 0.8042, 0.8975], ["Lu", 0.308, 0.8508, 0.7394], ["O", 0.6682, 0.2987, 0.6569], ["O", 0.8968, 0.2539, 0.8578], ["Al", 0.3869, 0.601, 0.742], ["Lu", 0.6334, 0.5017, 0.7453], ["O", 0.1531, 0.8328, 0.9592], ["O", 0.9904, 0.004, 0.9002], ["Lu", 0.3207, 0.8893, 0.856], ["O", 0.857, 0.6366, 0.8586], ["O", 0.7248, 0.7959, 0.8382], ["Lu", 0.3231, 0.1587, 0.7479], ["O", 0.0108, 0.5414, 0.793], ["O", 0.1671, 0.3653, 0.6588], ["O", 0.0357, 0.261, 0.904], ["O", 0.7494, 0.7041, 0.9209], ["Lu", 0.6916, 0.8842, 0.7396], ["O", 0.8321, 0.2774, 0.762], ["Lu", 0.1976, 0.2732, 0.8171], ["Lu", 0.5713, 0.827, 0.8658], ["Al", 0.9367, 0.1263, 0.8775], ["O", 0.3323, 0.1874, 0.6596], ["O", 0.8053, 0.6419, 0.658], ["Al", 0.6547, 0.186, 0.7511], ["O", 0.0276, 0.4992, 0.9595], ["O", 0.0011, 0.8526, 0.7087], ["O", 0.5481, 0.9975, 0.755], ["O", 0.9495, 0.4935, 0.8973], ["O", 0.5275, 0.5263, 0.9586], ["O", 0.4853, 0.8424, 0.9074], ["Lu", 0.8325, 0.2869, 0.6823], ["O", 0.283, 0.4835, 0.7151], ["Lu", 0.3165, 0.3535, 0.6871], ["O", 0.7506, 0.3551, 0.822], ["Lu", 0.4756, 0.4128, 0.8767], ["Lu", 0.8388, 0.3607, 0.9348], ["O", 0.6435, 0.8427, 0.9579], ["Lu", 0.9897, 0.4937, 0.7468], ["Lu", 0.9416, 0.8109, 0.7515], ["O", 0.1403, 0.6705, 0.7163], ["O", 0.0023, 0.3651, 0.7127], ["O", 0.5485, 0.2546, 0.7651], ["O", 0.1748, 0.1744, 0.7177], ["O", 0.9808, 0.0054, 0.6579], ["Lu", 0.1699, 0.5387, 0.6847], ["Lu", 0.679, 0.0159, 0.9306], ["O", 0.671, 0.1922, 0.9088], ["Lu", 0.9126, 0.3008, 0.8089], ["Al", 0.1852, 0.5145, 0.9469], ["Lu", 0.0965, 0.4436, 0.8775], ["O", 0.2031, 0.9743, 0.8406], ["O", 0.4871, 0.537, 0.6622], ["Lu", 0.682, 0.2101, 0.8617], ["O", 0.1378, 0.8299, 0.6597], ["O", 0.7283, 0.7165, 0.7361], ["Lu", 0.1446, 0.1964, 0.9353], ["O", 0.4976, 0.7382, 0.7146], ["O", 0.3024, 0.244, 0.8989], ["Lu", 0.2216, 0.6344, 0.8102], ["O", 0.8565, 0.5647, 0.733], ["O", 0.4226, 0.4196, 0.8283], ["O", 0.9805, 0.4949, 0.6604], ["O", 0.3044, 0.8698, 0.8053], ["Lu", 0.5502, 0.6301, 0.8078], ["O", 0.8269, 0.1846, 0.9582], ["O", 0.6418, 0.8252, 0.7843], ["Lu", 0.4975, 0.6674, 0.9297], ["Lu", 0.534, 0.3148, 0.8111], ["Lu", 0.824, 0.7932, 0.8803], ["Lu", 0.8613, 0.9606, 0.8082], ["Lu", 0.1522, 0.0049, 0.684], ["O", 0.3574, 0.6917, 0.6595], ["Lu", 0.9559, 0.6686, 0.687], ["O", 0.6701, 0.2162, 0.7131], ["O", 0.8378, 0.6326, 0.963], ["O", 0.4608, 0.5275, 0.7646], ["Lu", 0.8688, 0.5941, 0.8146], ["Lu", 0.5076, 0.2091, 0.6885], ["O", 0.6661, 0.8415, 0.66], ["Al", 0.679, 0.5356, 0.9417], ["O", 0.143, 0.6708, 0.8562], ["O", 0.5169, 0.2596, 0.8561], ["O", 0.2541, 0.5497, 0.9112], ["O", 0.3223, 0.1787, 0.9575], ["Al", 0.8272, 0.9964, 0.6718], ["O", 0.3286, 0.675, 0.9607], ["O", 0.1886, 0.3697, 0.9618], ["Lu", 0.4836, 0.2045, 0.9276], ["O", 0.4749, 0.3436, 0.7152], ["O", 0.5393, 0.6328, 0.8833], ["Lu", 0.1771, 0.039, 0.8811]]}, "structure_after_r2scan": {"lattice_angstrom": [[9.567, 5.524, 0.0], [-9.567, 5.524, 0.0], [0.0, 0.0, 45.348]], "sites_fractional": [["Ga", 0.9953, 0.4976, 0.6194], ["Ga", 0.1604, 0.8271, 0.6199], ["Ga", 0.9996, 0.9977, 0.6175], ["Ga", 0.1655, 0.3345, 0.6194], ["Ga", 0.334, 0.6661, 0.6193], ["Ga", 0.3342, 0.1713, 0.6186], ["Ga", 0.5011, 0.5052, 0.6212], ["Ga", 0.6683, 0.8321, 0.6175], ["Ga", 0.5003, 0.0007, 0.6104], ["Ga", 0.6699, 0.3354, 0.6185], ["Ga", 0.8303, 0.6646, 0.6199], ["Ga", 0.8323, 0.1613, 0.6148], ["N", 0.1664, 0.6639, 0.6055], ["N", 0.3307, 0.9994, 0.6054], ["N", 0.1665, 0.1675, 0.6047], ["N", 0.3342, 0.5008, 0.6046], ["N", 0.5007, 0.833, 0.6043], ["N", 0.5021, 0.338, 0.6058], ["N", 0.6643, 0.6658, 0.6044], ["N", 0.8326, 0.9947, 0.6027], ["N", 0.6667, 0.1665, 0.6025], ["N", 0.8334, 0.4994, 0.6039], ["N", 0.9985, 0.8312, 0.6041], ["N", 0.9984, 0.3327, 0.6043], ["Ga", 0.1663, 0.6659, 0.5622], ["Ga", 0.3304, 0.9997, 0.5611], ["Ga", 0.1662, 0.1672, 0.5617], ["Ga", 0.3339, 0.4998, 0.562], ["Ga", 0.5001, 0.8311, 0.5606], ["Ga", 0.5008, 0.3353, 0.5623], ["Ga", 0.6664, 0.6655, 0.5618], ["Ga", 0.8335, 0.9985, 0.5604], ["Ga", 0.6682, 0.1687, 0.5598], ["Ga", 0.834, 0.5006, 0.5616], ["Ga", 0.999, 0.8324, 0.5617], ["Ga", 0.0012, 0.3347, 0.5615], ["N", 0.0, 0.5, 0.5473], ["N", 0.1667, 0.8333, 0.5473], ["N", 0.0, 0.0, 0.5473], ["N", 0.1667, 0.3333, 0.5473], ["N", 0.3333, 0.6667, 0.5473], ["N", 0.3333, 0.1667, 0.5473], ["N", 0.5, 0.5, 0.5473], ["N", 0.6667, 0.8333, 0.5473], ["N", 0.5, 0.0, 0.5473], ["N", 0.6667, 0.3333, 0.5473], ["N", 0.8333, 0.6667, 0.5473], ["N", 0.8333, 0.1667, 0.5473], ["Ga", 0.0, 0.5, 0.5042], ["Ga", 0.1667, 0.8333, 0.5042], ["Ga", 0.0, 0.0, 0.5042], ["Ga", 0.1667, 0.3333, 0.5042], ["Ga", 0.3333, 0.6667, 0.5042], ["Ga", 0.3333, 0.1667, 0.5042], ["Ga", 0.5, 0.5, 0.5042], ["Ga", 0.6667, 0.8333, 0.5042], ["Ga", 0.5, 0.0, 0.5042], ["Ga", 0.6667, 0.3333, 0.5042], ["Ga", 0.8333, 0.6667, 0.5042], ["Ga", 0.8333, 0.1667, 0.5042], ["N", 0.1667, 0.6667, 0.4901], ["N", 0.3333, 1.0, 0.4901], ["N", 0.1667, 0.1667, 0.4901], ["N", 0.3333, 0.5, 0.4901], ["N", 0.5, 0.8333, 0.4901], ["N", 0.5, 0.3333, 0.4901], ["N", 0.6667, 0.6667, 0.4901], ["N", 0.8333, 1.0, 0.4901], ["N", 0.6667, 0.1667, 0.4901], ["N", 0.8333, 0.5, 0.4901], ["N", 0.0, 0.8333, 0.4901], ["N", 1.0, 0.3333, 0.4901], ["Ga", 0.1667, 0.6667, 0.4469], ["Ga", 0.3333, 1.0, 0.4469], ["Ga", 0.1667, 0.1667, 0.4469], ["Ga", 0.3333, 0.5, 0.4469], ["Ga", 0.5, 0.8333, 0.4469], ["Ga", 0.5, 0.3333, 0.4469], ["Ga", 0.6667, 0.6667, 0.4469], ["Ga", 0.8333, 1.0, 0.4469], ["Ga", 0.6667, 0.1667, 0.4469], ["Ga", 0.8333, 0.5, 0.4469], ["Ga", 0.0, 0.8333, 0.4469], ["Ga", 1.0, 0.3333, 0.4469], ["N", 0.0, 0.5, 0.4328], ["N", 0.1667, 0.8333, 0.4328], ["N", 0.0, 0.0, 0.4328], ["N", 0.1667, 0.3333, 0.4328], ["N", 0.3333, 0.6667, 0.4328], ["N", 0.3333, 0.1667, 0.4328], ["N", 0.5, 0.5, 0.4328], ["N", 0.6667, 0.8333, 0.4328], ["N", 0.5, 0.0, 0.4328], ["N", 0.6667, 0.3333, 0.4328], ["N", 0.8333, 0.6667, 0.4328], ["N", 0.8333, 0.1667, 0.4328], ["Ga", 0.0, 0.5, 0.3896], ["Ga", 0.1667, 0.8333, 0.3896], ["Ga", 0.0, 0.0, 0.3896], ["Ga", 0.1667, 0.3333, 0.3896], ["Ga", 0.3333, 0.6667, 0.3896], ["Ga", 0.3333, 0.1667, 0.3896], ["Ga", 0.5, 0.5, 0.3896], ["Ga", 0.6667, 0.8333, 0.3896], ["Ga", 0.5, 0.0, 0.3896], ["Ga", 0.6667, 0.3333, 0.3896], ["Ga", 0.8333, 0.6667, 0.3896], ["Ga", 0.8333, 0.1667, 0.3896], ["N", 0.1667, 0.6667, 0.3755], ["N", 0.3333, 1.0, 0.3755], ["N", 0.1667, 0.1667, 0.3755], ["N", 0.3333, 0.5, 0.3755], ["N", 0.5, 0.8333, 0.3755], ["N", 0.5, 0.3333, 0.3755], ["N", 0.6667, 0.6667, 0.3755], ["N", 0.8333, 1.0, 0.3755], ["N", 0.6667, 0.1667, 0.3755], ["N", 0.8333, 0.5, 0.3755], ["N", 0.0, 0.8333, 0.3755], ["N", 1.0, 0.3333, 0.3755], ["H", 0.3333, 1.0, 0.353], ["H", 0.1667, 0.1667, 0.353], ["H", 0.3333, 0.5, 0.353], ["H", 0.5, 0.8333, 0.353], ["H", 0.6667, 0.6667, 0.353], ["H", 0.6667, 0.1667, 0.353], ["H", 0.8333, 0.5, 0.353], ["H", 0.0, 0.8333, 0.353], ["H", 1.0, 0.3333, 0.353], ["Ga", 0.002, 0.5008, 0.0006], ["Ga", 0.1682, 0.8367, 0.0026], ["Ga", 0.0, 0.0007, 0.9998], ["Ga", 0.1682, 0.3355, 0.0034], ["Ga", 0.3353, 0.6714, 0.0017], ["Ga", 0.3339, 0.1676, 0.9997], ["Ga", 0.503, 0.5013, 0.9994], ["Ga", 0.665, 0.833, 0.9982], ["Ga", 0.4997, 0.0035, 0.9978], ["Ga", 0.6658, 0.3339, 0.0012], ["Ga", 0.8349, 0.6608, 0.0027], ["Ga", 0.8345, 0.1687, 0.9984], ["N", 0.1668, 0.6671, 0.0151], ["N", 0.3372, 0.0042, 0.0146], ["N", 0.167, 0.167, 0.0145], ["N", 0.3384, 0.5046, 0.0145], ["N", 0.5011, 0.8381, 0.0137], ["N", 0.4995, 0.3351, 0.0145], ["N", 0.6689, 0.669, 0.0139], ["N", 0.8321, 0.0005, 0.0128], ["N", 0.6665, 0.1662, 0.0134], ["N", 0.8353, 0.4947, 0.016], ["N", 0.9984, 0.8339, 0.0149], ["N", 0.999, 0.3324, 0.0148], ["Ga", 0.1663, 0.6663, 0.0577], ["Ga", 0.3351, 0.0013, 0.0572], ["Ga", 0.1668, 0.166, 0.0573], ["Ga", 0.335, 0.5011, 0.0575], ["Ga", 0.5007, 0.835, 0.0568], ["Ga", 0.4997, 0.3337, 0.0571], ["Ga", 0.6666, 0.6675, 0.0569], ["Ga", 0.8329, 0.0001, 0.0563], ["Ga", 0.6664, 0.1661, 0.0565], ["Ga", 0.8337, 0.4988, 0.0581], ["Ga", 0.9996, 0.8338, 0.0576], ["Ga", 0.9987, 0.3327, 0.0574], ["N", 0.0, 0.5, 0.0714], ["N", 0.1667, 0.8333, 0.0714], ["N", 0.0, 0.0, 0.0714], ["N", 0.1667, 0.3333, 0.0714], ["N", 0.3333, 0.6667, 0.0714], ["N", 0.3333, 0.1667, 0.0714], ["N", 0.5, 0.5, 0.0714], ["N", 0.6667, 0.8333, 0.0714], ["N", 0.5, 0.0, 0.0714], ["N", 0.6667, 0.3333, 0.0714], ["N", 0.8333, 0.6667, 0.0714], ["N", 0.8333, 0.1667, 0.0714], ["Ga", 0.0, 0.5, 0.1145], ["Ga", 0.1667, 0.8333, 0.1145], ["Ga", 0.0, 0.0, 0.1145], ["Ga", 0.1667, 0.3333, 0.1145], ["Ga", 0.3333, 0.6667, 0.1145], ["Ga", 0.3333, 0.1667, 0.1145], ["Ga", 0.5, 0.5, 0.1145], ["Ga", 0.6667, 0.8333, 0.1145], ["Ga", 0.5, 0.0, 0.1145], ["Ga", 0.6667, 0.3333, 0.1145], ["Ga", 0.8333, 0.6667, 0.1145], ["Ga", 0.8333, 0.1667, 0.1145], ["N", 0.1667, 0.6667, 0.1287], ["N", 0.3333, 1.0, 0.1287], ["N", 0.1667, 0.1667, 0.1287], ["N", 0.3333, 0.5, 0.1287], ["N", 0.5, 0.8333, 0.1287], ["N", 0.5, 0.3333, 0.1287], ["N", 0.6667, 0.6667, 0.1287], ["N", 0.8333, 1.0, 0.1287], ["N", 0.6667, 0.1667, 0.1287], ["N", 0.8333, 0.5, 0.1287], ["N", 0.0, 0.8333, 0.1287], ["N", 1.0, 0.3333, 0.1287], ["Ga", 0.1667, 0.6667, 0.1718], ["Ga", 0.3333, 1.0, 0.1718], ["Ga", 0.1667, 0.1667, 0.1718], ["Ga", 0.3333, 0.5, 0.1718], ["Ga", 0.5, 0.8333, 0.1718], ["Ga", 0.5, 0.3333, 0.1718], ["Ga", 0.6667, 0.6667, 0.1718], ["Ga", 0.8333, 1.0, 0.1718], ["Ga", 0.6667, 0.1667, 0.1718], ["Ga", 0.8333, 0.5, 0.1718], ["Ga", 0.0, 0.8333, 0.1718], ["Ga", 1.0, 0.3333, 0.1718], ["N", 0.0, 0.5, 0.1859], ["N", 0.1667, 0.8333, 0.1859], ["N", 0.0, 0.0, 0.1859], ["N", 0.1667, 0.3333, 0.1859], ["N", 0.3333, 0.6667, 0.1859], ["N", 0.3333, 0.1667, 0.1859], ["N", 0.5, 0.5, 0.1859], ["N", 0.6667, 0.8333, 0.1859], ["N", 0.5, 0.0, 0.1859], ["N", 0.6667, 0.3333, 0.1859], ["N", 0.8333, 0.6667, 0.1859], ["N", 0.8333, 0.1667, 0.1859], ["Ga", 0.0, 0.5, 0.2291], ["Ga", 0.1667, 0.8333, 0.2291], ["Ga", 0.0, 0.0, 0.2291], ["Ga", 0.1667, 0.3333, 0.2291], ["Ga", 0.3333, 0.6667, 0.2291], ["Ga", 0.3333, 0.1667, 0.2291], ["Ga", 0.5, 0.5, 0.2291], ["Ga", 0.6667, 0.8333, 0.2291], ["Ga", 0.5, 0.0, 0.2291], ["Ga", 0.6667, 0.3333, 0.2291], ["Ga", 0.8333, 0.6667, 0.2291], ["Ga", 0.8333, 0.1667, 0.2291], ["N", 0.1667, 0.6667, 0.2432], ["N", 0.3333, 1.0, 0.2432], ["N", 0.1667, 0.1667, 0.2432], ["N", 0.3333, 0.5, 0.2432], ["N", 0.5, 0.8333, 0.2432], ["N", 0.5, 0.3333, 0.2432], ["N", 0.6667, 0.6667, 0.2432], ["N", 0.8333, 1.0, 0.2432], ["N", 0.6667, 0.1667, 0.2432], ["N", 0.8333, 0.5, 0.2432], ["N", 0.0, 0.8333, 0.2432], ["N", 1.0, 0.3333, 0.2432], ["H", 0.3333, 1.0, 0.2657], ["H", 0.1667, 0.1667, 0.2657], ["H", 0.3333, 0.5, 0.2657], ["H", 0.5, 0.8333, 0.2657], ["H", 0.6667, 0.6667, 0.2657], ["H", 0.6667, 0.1667, 0.2657], ["H", 0.8333, 0.5, 0.2657], ["H", 0.0, 0.8333, 0.2657], ["H", 1.0, 0.3333, 0.2657], ["O", 0.4426, 0.712, 0.8271], ["Al", 0.5131, 0.6917, 0.6761], ["O", 0.3481, 0.0173, 0.7108], ["Al", 0.02, 0.6219, 0.882], ["O", 0.7638, 0.0628, 0.8111], ["O", 0.9154, 0.9707, 0.7606], ["O", 0.3169, 0.6622, 0.7645], ["O", 0.1571, 0.4144, 0.8306], ["O", 0.2001, 0.9167, 0.761], ["O", 0.6351, 0.4155, 0.9107], ["O", 0.8313, 0.0333, 0.7082], ["O", 0.7751, 0.9669, 0.8855], ["O", 0.0811, 0.2651, 0.7795], ["O", 0.335, 0.0021, 0.8995], ["Lu", 0.9875, 0.8128, 0.9388], ["O", 0.014, 0.0047, 0.9592], ["O", 0.494, 0.0106, 0.956], ["Lu", 0.0106, 0.1757, 0.7373], ["O", 0.8173, 0.1232, 0.6541], ["Al", 0.1954, 0.9313, 0.8021], ["O", 0.0289, 0.0869, 0.8401], ["O", 0.6876, 0.5216, 0.7945], ["O", 0.9964, 0.8094, 0.8006], ["O", 0.6627, 0.3496, 0.9606], ["O", 0.5352, 0.9818, 0.8484], ["Lu", 0.3068, 0.8388, 0.9325], ["Lu", 0.5415, 0.9169, 0.8015], ["O", 0.2914, 0.1349, 0.7951], ["O", 0.1072, 0.743, 0.909], ["Lu", 0.3147, 0.8364, 0.7388], ["O", 0.6747, 0.2946, 0.657], ["O", 0.901, 0.2391, 0.8579], ["Al", 0.3932, 0.5876, 0.7421], ["Lu", 0.6414, 0.4866, 0.7457], ["O", 0.1692, 0.8449, 0.9631], ["O", 0.0086, 0.9283, 0.8977], ["Lu", 0.3169, 0.8762, 0.86], ["O", 0.8895, 0.634, 0.8624], ["O", 0.7262, 0.7697, 0.8372], ["Lu", 0.3301, 0.1425, 0.7478], ["O", 0.0154, 0.5271, 0.7936], ["O", 0.1728, 0.3545, 0.6591], ["O", 0.0744, 0.2099, 0.8947], ["O", 0.7606, 0.6947, 0.9223], ["Lu", 0.6971, 0.869, 0.7396], ["O", 0.8329, 0.2616, 0.7626], ["Lu", 0.2049, 0.2617, 0.8138], ["Lu", 0.5745, 0.8133, 0.8653], ["Al", 0.9328, 0.1074, 0.871], ["O", 0.3362, 0.1776, 0.6595], ["O", 0.8117, 0.6417, 0.6585], ["Al", 0.658, 0.1698, 0.7506], ["O", 0.0226, 0.4873, 0.9597], ["O", 0.0124, 0.8415, 0.7096], ["O", 0.5521, 0.9829, 0.7553], ["O", 0.9565, 0.4536, 0.8963], ["O", 0.5308, 0.5195, 0.9586], ["O", 0.4788, 0.8286, 0.906], ["Lu", 0.8372, 0.2793, 0.6825], ["O", 0.2863, 0.4706, 0.7155], ["Lu", 0.3249, 0.3441, 0.6876], ["O", 0.759, 0.3442, 0.8232], ["Lu", 0.4966, 0.4088, 0.8772], ["Lu", 0.8293, 0.3534, 0.9346], ["O", 0.6355, 0.8305, 0.9581], ["Lu", 0.9934, 0.4784, 0.7474], ["Lu", 0.9501, 0.7976, 0.7523], ["O", 0.1444, 0.6558, 0.7168], ["O", 0.0058, 0.3513, 0.7127], ["O", 0.5541, 0.2401, 0.7649], ["O", 0.1837, 0.1627, 0.7176], ["O", 0.984, 0.9964, 0.6582], ["Lu", 0.1744, 0.5271, 0.6852], ["Lu", 0.6722, 0.0035, 0.9308], ["O", 0.6709, 0.178, 0.9085], ["Lu", 0.9154, 0.2848, 0.8085], ["Al", 0.1793, 0.5013, 0.9471], ["Lu", 0.1093, 0.414, 0.8768], ["O", 0.2061, 0.9621, 0.8415], ["O", 0.4904, 0.5295, 0.6621], ["Lu", 0.6824, 0.1936, 0.8617], ["O", 0.1415, 0.8198, 0.6596], ["O", 0.7366, 0.7025, 0.7376], ["Lu", 0.1667, 0.1928, 0.9373], ["O", 0.5044, 0.7239, 0.7145], ["O", 0.336, 0.254, 0.9025], ["Lu", 0.2281, 0.6208, 0.8111], ["O", 0.8609, 0.5474, 0.7321], ["O", 0.4279, 0.4053, 0.8284], ["O", 0.9857, 0.4881, 0.6607], ["O", 0.3071, 0.8524, 0.8073], ["Lu", 0.5551, 0.6141, 0.8069], ["O", 0.824, 0.1766, 0.9575], ["O", 0.6459, 0.8122, 0.7841], ["Lu", 0.4899, 0.6537, 0.9297], ["Lu", 0.5418, 0.3022, 0.811], ["Lu", 0.8156, 0.7657, 0.8801], ["Lu", 0.86, 0.9372, 0.8074], ["Lu", 0.1566, 0.9942, 0.684], ["O", 0.3612, 0.6845, 0.6599], ["Lu", 0.9594, 0.6568, 0.6874], ["O", 0.6726, 0.1993, 0.7126], ["O", 0.8468, 0.6232, 0.9638], ["O", 0.4666, 0.5108, 0.7639], ["Lu", 0.879, 0.5819, 0.8171], ["Lu", 0.5113, 0.1952, 0.688], ["O", 0.6685, 0.835, 0.6598], ["Al", 0.6857, 0.5302, 0.9424], ["O", 0.1548, 0.6463, 0.8562], ["O", 0.5233, 0.2486, 0.8562], ["O", 0.2541, 0.5136, 0.9125], ["O", 0.3323, 0.1778, 0.9595], ["Al", 0.8301, 0.9873, 0.6718], ["O", 0.3213, 0.6635, 0.9601], ["O", 0.1776, 0.3543, 0.9627], ["Lu", 0.4834, 0.1938, 0.9274], ["O", 0.4828, 0.3311, 0.7149], ["O", 0.5508, 0.6254, 0.8848], ["Lu", 0.1904, 0.0685, 0.8773]]}, "definitions": "The barrier for holes is the channel's valence edge less the insulator's, and that for electrons is the insulator's conduction edge less the channel's. By our own rule, the glass's valence edge passes over one filled level for every 20 anions, which in oxides usually puts it 0.2 to 0.7 eV under the highest, and with nitrogen can put it further. Its conduction edge passes over up to as many empty levels that are spread over fewer than ten atoms.", "run_times": ["r²SCAN and HSE06 on the channel's crystal (4 atoms): 11 s on 16 vCPUs (Intel Xeon).", "melt, quench and vibrations of the glass with PET-MAD, 6 runs (100 atoms): 1,781 to 4,640 s each on 4 vCPUs (AMD EPYC).", "r²SCAN relaxation of the glass in the DFT code, 6 runs (100 atoms): 194 to 373 s each on 16 vCPUs (Intel Xeon).", "levels of the glass in the DFT code, once with HSE06 and twice with dielectric-dependent PBE0, 6 runs (100 atoms): 398 to 687 s each on 16 vCPUs (AMD EPYC, Intel Xeon).", "melt and quench of the insulator on the channel with PET-MAD, 10 runs (287 atoms): 598 to 5,746 s each on 16 vCPUs (AMD EPYC, Intel Xeon).", "r²SCAN relaxation of the stack in the DFT code, 10 runs (377 atoms): 467 to 1,659 s each on 16 vCPUs (AMD EPYC, Intel Xeon)."]}